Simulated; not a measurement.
{"material": "Two layers of SnS₂, parallel", "series": ["One layer on SnS₂, parallel, on a common lattice: the upper layer changes", "SnS₂ on one layer, parallel, on a common lattice: the lower layer changes", "Bilayers of one compound, octahedral (T), with a centre of inversion: the compound changes"], "method": "Plane-wave PAW DFT in VASP, with static nuclei and a dipole correction, for a free-standing stack. It's relaxed in r²SCAN+rVV10 at 380 eV and 12×12 k-points, and again in each of rev-vdW-DF2, optB86b-vdW and LDA, on that method's own lattice. The lattice is the lone layer's. HSE06-D3(BJ) gives single points on the r²SCAN+rVV10 structures, at 350 eV and 9×9 k-points. Levels are generalised Kohn–Sham ones, on the mesh and the lines of symmetry, or for HSE06 on its mesh and at the main method's edges and valleys. Spin–orbit coupling is left out unless it's named, and starts with spin were tried in r²SCAN+rVV10. Each layer's type of structure is assumed, and it may never have been made in that form. The whole upper layer is shifted along the cell's long diagonal, and at each shift only its mean place in the plane is held. Each stacking keeps its symmetry, which in the hollows is threefold. Barriers and stresses are read from a Fourier series through those energies and slopes. Real bilayers switch by moving their walls, so the barrier gives no coercive field. The FFT grids are set by hand, so that compared runs share them, and VASP warns wherever one is under its accurate size.", "definitions": "In the eclipsed stacking the facing anions lie over each other, and the hollow ones are a third and two thirds of the cell's long diagonal from it. A stacking's letters are its planes' sites from the bottom, with capitals for the anions and a space between layers. Two layers are parallel if the sites run the same way from the first plane of each to its second. The binding energy is against the layers alone on the same lattice, per area of one interface, and a spacing is between the facing planes of atoms.", "known_errors": ["Against measurements, r²SCAN+rVV10's mean absolute error, as a share of their mean, is 16% for the steps of BN's and four dichalcogenides' parallel stacks of 2 to 6 layers (chiefly Wang et al., arXiv:2108.07659, and Cao et al., arXiv:2407.20303; 14 values, mostly too low; 18% in changes between like cases, with 13 of 16 the right way; mark met); 2.8% for a BN bilayer's steps up to 1.7 GPa (arXiv:2609.30491; 5 values, mostly too high; 13% in changes between like cases, with 10 of 10 the right way; mark met); 6% for the splittings at K between the layers of WSe₂ (2 values; 36% in changes between like cases, with 1 of 1 the right way; mark met); 7% for bilayers' shear modes (10 values, mostly too low; 29% in changes between like cases, with 4 of 4 the right way; mark met); 6% for their breathing modes (7 values, mostly too low; 48% in changes between like cases, with 5 of 5 the right way; mark met); 51% for a shear wall's width in WS₂ (Weston et al., arXiv:1911.12664, who don't define it; 1 value, too high; mark missed); 0.3% for hexagonal layers' lattice constants, against their bulk crystals' (11 values, mostly too high; 2.2% in changes between like cases, with 53 of 53 the right way; mark met); 1.6% for the distances between layers' middles, against their bulk crystals' (13 values, mostly too high; 3.4% in changes between like cases, with 67 of 67 the right way; mark met). The marks are our own, and were set beforehand.", "Barriers and binding energies weren't checked against measurements. In an early sample of these bilayers, the bridge's energy differs from the RPA's by 6% (40 cases, and 30% at worst) in r²SCAN+rVV10, and by 77% (40 cases, mostly above, and 124% at worst) in HSE06-D3(BJ). Neither the RPA nor HSE06-D3(BJ) has its own spacings, on which that energy depends steeply.", "The LDA has no long-range dispersion. Its binding energies in an early sample of bilayers differ from r²SCAN+rVV10's by 34% (144 cases, mostly below, and 50% at worst).", "In an early sample, Quantum ESPRESSO differs from VASP by 7% (47 cases, mostly below, and at worst −9.9 against +1.9 mV) in the step, and 11% (56 cases, mostly below, and 18% at worst) in the bridge's energy. Each such percentage is the sum of the differences' sizes over the sum of the values'. A later case can differ by more than the sample's worst.", "A Janus layer's own step differs between the codes through Quantum ESPRESSO's potentials, which were made for PBE. In one MoSSe layer its step is 11% under VASP's with PseudoDojo's and 5% over with SG15's, while harder potentials move VASP's by under 2%.", "Band edges and gaps weren't checked against measurements. These methods' gaps, HSE06's included, are usually under a free layer's quasiparticle gap."], "layers_from_the_bottom": [{"layer": "SnS₂", "structure": "octahedral (T)", "r²SCAN+rVV10": {"own_lattice_constant_A": 3.655, "strain_percent": 0.0, "size_of_its_own_step_V": 0.0}}], "symmetry": "The pair has a centre of inversion at every shift, so no stacking has a dipole, and it isn't a sliding ferroelectric.", "lattice_constant_A": {"r²SCAN+rVV10": 3.655, "rev-vdW-DF2": 3.676, "optB86b-vdW": 3.669, "LDA": 3.619}, "binding_energy_in_the_lower_hollow_meV_per_A2": {"r²SCAN+rVV10": 15.48, "LDA": 11.11}, "stackings": {"first hollow": {"sites": "AbC AbC", "spacing_A": {"r²SCAN+rVV10": 3.055, "rev-vdW-DF2": 2.913, "optB86b-vdW": 2.928, "LDA": 2.749}, "upward_force_left_on_the_upper_layer_eV_per_A_per_cell": {"HSE06-D3(BJ)": -0.082}, "shear_mode_of_rigid_layers_per_cm": {"r²SCAN+rVV10": 19.2, "rev-vdW-DF2": 21.4, "optB86b-vdW": 21.1, "LDA": 24.1}, "breathing_mode_of_rigid_layers_per_cm": {"r²SCAN+rVV10": 31.5, "rev-vdW-DF2": 31.9, "optB86b-vdW": 31.9, "LDA": 33.4}, "gap_eV": {"r²SCAN+rVV10": 1.896, "rev-vdW-DF2": 1.408, "rev-vdW-DF2 with spin–orbit coupling": 1.408, "optB86b-vdW": 1.43, "LDA": 1.391, "HSE06": 2.402}, "valence_and_conduction_edges_against_the_vacuum_above_eV": {"r²SCAN+rVV10": [-7.088, -5.193], "rev-vdW-DF2": [-6.901, -5.493], "rev-vdW-DF2 with spin–orbit coupling": [-6.898, -5.49], "optB86b-vdW": [-6.861, -5.43], "LDA": [-6.824, -5.433], "HSE06": [-7.374, -4.972]}, "their_places": {"r²SCAN+rVV10": ["0.32 of the way from Γ to M, with 50% and 50% on the layers from the bottom", "M, with 50% and 50% on the layers from the bottom"], "rev-vdW-DF2 with spin–orbit coupling": ["0.32 of the way from Γ to M, with 50% and 50% on the layers from the bottom", "M, with 50% and 50% on the layers from the bottom"], "HSE06": ["0.32 of the way from Γ to M, with 50% and 50% on the layers from the bottom", "M, with 50% and 50% on the layers from the bottom"]}}, "second hollow": {"sites": "AbC BcA", "energy_over_the_first_hollow_meV_per_cell": {"r²SCAN+rVV10": 7.21, "optB86b-vdW": 15.01, "LDA": 21.5, "HSE06-D3(BJ)": 13.54}, "spacing_A": {"r²SCAN+rVV10": 3.127, "rev-vdW-DF2": 3.038, "optB86b-vdW": 3.045, "LDA": 2.899}, "upward_force_left_on_the_upper_layer_eV_per_A_per_cell": {"HSE06-D3(BJ)": -0.08}, "shear_mode_of_rigid_layers_per_cm": {"r²SCAN+rVV10": 16.7, "rev-vdW-DF2": 16.7, "optB86b-vdW": 16.7, "LDA": 17.9}, "breathing_mode_of_rigid_layers_per_cm": {"r²SCAN+rVV10": 31.5, "rev-vdW-DF2": 31.9, "optB86b-vdW": 31.9, "LDA": 32.8}, "gap_eV": {"r²SCAN+rVV10": 1.736, "rev-vdW-DF2": 1.242, "rev-vdW-DF2 with spin–orbit coupling": 1.243, "optB86b-vdW": 1.271, "LDA": 1.177, "HSE06": 2.247}, "valence_and_conduction_edges_against_the_vacuum_above_eV": {"r²SCAN+rVV10": [-7.091, -5.355], "rev-vdW-DF2": [-6.908, -5.666], "rev-vdW-DF2 with spin–orbit coupling": [-6.906, -5.663], "optB86b-vdW": [-6.867, -5.596], "LDA": [-6.837, -5.66], "HSE06": [-7.377, -5.131]}, "their_places": {"r²SCAN+rVV10": ["0.32 of the way from Γ to M, with 50% and 50% on the layers from the bottom", "M, with 50% and 50% on the layers from the bottom"], "rev-vdW-DF2 with spin–orbit coupling": ["0.28 of the way from Γ to M, with 50% and 50% on the layers from the bottom", "M, with 50% and 50% on the layers from the bottom"], "HSE06": ["0.32 of the way from Γ to M, with 50% and 50% on the layers from the bottom", "M, with 50% and 50% on the layers from the bottom"]}}, "bridge": {"sites": "midway between the hollows", "energy_over_the_first_hollow_meV_per_cell": {"r²SCAN+rVV10": 18.81, "LDA": 29.48, "HSE06-D3(BJ)": 30.07}, "spacing_A": {"r²SCAN+rVV10": 3.22, "LDA": 2.981}, "upward_force_left_on_the_upper_layer_eV_per_A_per_cell": {"HSE06-D3(BJ)": -0.078}}, "eclipsed": {"sites": "AbC CaB", "energy_over_the_first_hollow_meV_per_cell": {"r²SCAN+rVV10": 73.25, "optB86b-vdW": 83.51, "LDA": 79.58, "HSE06-D3(BJ)": 112.62}, "spacing_A": {"r²SCAN+rVV10": 3.775, "rev-vdW-DF2": 3.682, "optB86b-vdW": 3.673, "LDA": 3.63}, "upward_force_left_on_the_upper_layer_eV_per_A_per_cell": {"HSE06-D3(BJ)": -0.065}}}, "sliding_between_the_hollows": {"methods_agree_on_the_lower_hollow": "yes", "barrier_from_the_lower_hollow_meV_per_cell": {"r²SCAN+rVV10": 19.02, "LDA": 31.0}, "barrier_from_the_lower_hollow_meV_per_A2": {"r²SCAN+rVV10": 1.644, "LDA": 2.733}, "barrier_from_the_higher_hollow_meV_per_cell": {"r²SCAN+rVV10": 11.81, "LDA": 9.5}, "largest_shear_stress_out_of_the_lower_hollow_MPa": {"r²SCAN+rVV10": 366.0, "optB86b-vdW": 455.0, "LDA": 565.0}}, "r²SCAN+rVV10_along_the_long_diagonal": {"shift_from_the_eclipsed_stacking_A": [0.0, 1.055, 2.11, 2.638, 3.165, 3.693, 4.221, 5.276], "energy_meV_per_cell": [73.25, 47.74, 0.0, 9.89, 18.81, 14.71, 7.21, 49.03], "spacing_A": [3.775, 3.48, 3.055, 3.138, 3.22, 3.179, 3.127, 3.494]}, "r²SCAN+rVV10_structure_in_the_first_hollow": {"cell_A": [[3.1655, -1.8276, 0.0], [3.1655, 1.8276, 0.0], [0.0, 0.0, 24.0]], "fractional_positions": {"S": "0.0000 0.0000 0.3140; 0.6667 0.6667 0.4364; 0.0000 0.0000 0.5636; 0.6667 0.6667 0.6860", "Sn": "0.3333 0.3333 0.3752; 0.3333 0.3333 0.6248"}}, "run_times": ["r²SCAN+rVV10 relaxation in VASP, 6 runs (3 to 6 atoms): 62 to 395 s each on 8 vCPUs (AMD EPYC).", "r²SCAN+rVV10 relaxation in VASP, 6 runs (6 atoms): 287 to 398 s each on 16 vCPUs (AMD EPYC, Intel Xeon).", "r²SCAN+rVV10 single point and bands in VASP, 2 runs (6 atoms): 139 to 209 s each on 16 vCPUs (AMD EPYC, Intel Xeon).", "r²SCAN+rVV10 single points in VASP, 2 runs (6 atoms): 400 to 468 s each on 8 vCPUs (AMD EPYC).", "rev-vdW-DF2 relaxation in VASP, 10 runs (3 to 6 atoms): 35 to 196 s each on 8 vCPUs (AMD EPYC).", "rev-vdW-DF2 single point and bands in VASP, 2 runs (6 atoms): 97 to 128 s each on 8 vCPUs (AMD EPYC).", "rev-vdW-DF2 single point and bands with spin–orbit coupling in VASP, 2 runs (6 atoms): 399 to 428 s each on 16 vCPUs (AMD EPYC).", "rev-vdW-DF2 single points in VASP, 2 runs (6 atoms): 225 to 274 s each on 8 vCPUs (AMD EPYC).", "optB86b-vdW relaxation in VASP, 10 runs (3 to 6 atoms): 33 to 401 s each on 8 vCPUs (AMD EPYC, Intel Xeon).", "optB86b-vdW single point and bands in VASP, 2 runs (6 atoms): 91 to 97 s each on 8 vCPUs (AMD EPYC).", "optB86b-vdW single points in VASP, 2 runs (6 atoms): 158 to 208 s each on 8 vCPUs (AMD EPYC, Intel Xeon).", "LDA relaxation in VASP, 10 runs (3 to 6 atoms): 18 to 295 s each on 8 vCPUs (AMD EPYC).", "LDA single point and bands in VASP, 2 runs (6 atoms): 84 to 97 s each on 8 vCPUs (AMD EPYC).", "LDA single points in VASP, 2 runs (6 atoms): 149 to 209 s each on 8 vCPUs (AMD EPYC).", "HSE06-D3(BJ) single point in VASP, 4 runs (6 atoms): 550 to 993 s each on 32 vCPUs (AMD EPYC).", "r²SCAN+rVV10 single points with spin in VASP, 2 runs (6 atoms): 379 to 382 s each on 8 vCPUs (AMD EPYC).", "r²SCAN+rVV10 single points of the layers, together and alone, in VASP, 2 runs (6 atoms): 235 to 254 s each on 8 vCPUs (AMD EPYC)."]}